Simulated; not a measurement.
{"formula": "La3AgSiSe7", "space_group": "P6_3", "property": "point defect", "of": {"defect": "Zr on La's site"}, "method": {"name": "HSE06 supercell at one k-point, with the atoms held where r²SCAN left them after a search in PBEsol, and corrected for its size", "program": "VASP 6.6.1, with our DFT code for the band gap and the permittivities, and pydefect 0.10.1 for the correction"}, "notes": ["Charges from +1 to −1 were calculated, in a supercell of 48 atoms whose images lie 10.9 Å apart. There, at one mean-value k-point, away from Γ, VASP relaxed twelve defect structures with PBEsol, and then, with r²SCAN, the best at each charge that the defect held. A relaxation stops, often at its first step in the second functional, once it is predicted to gain under 4 meV more in the first or 8 meV in the second, and that gain is counted. One that runs out of steps may have up to 50 meV left. The size correction (after Kumagai and Oba) uses a static permittivity of 15.5 to 16.1 by axis.", "VASP then ran HSE06 on four of the defect's structures and on the perfect cell, with the atoms held. Those are the states that were stable in r²SCAN or might become so, with any other spin that lay lowest in PBEsol but that neither of the two could hold, and the hybrid hasn't tested any other charge. The valence-band top is the perfect cell's highest level, moved by r²SCAN's step from its k-point to the true top, and the gap of 2.4 eV is HSE06's by our DFT code.", "Where Zr has a partly filled d or f shell, its levels are less sure, since its structures and spins come from semilocal functionals, and a hybrid too can misplace such a shell. Much of the conduction-band bottom lies on La, whose 4f levels r²SCAN misplaces, so the defect's levels are less sure than usual.", "Only the nearest neighbours are listed, so longer bonds may be left out.", "The remaining notes are on the crystal's structure and ground state.", "r²SCAN puts Cu's and Ag's filled d levels too high, so such a compound's gap is typically 0.6 to 1.1 eV too narrow, and can close."], "caution": "The crystal's structure or ground state is in some doubt; see the notes after the results.", "values": {"host_band_gap_eV": 2.36, "stable_charges": [1, 0], "transition_levels": [{"charges": "+1/0", "above_valence_band_eV": 1.69, "below_conduction_band_eV": 0.67}]}, "structure": {"cell": {"a": 10.9, "c": 6.103}, "sites": [["Ag", "2a", 0, 0, 0], ["La", "6c", 0.1247, 0.3578, 0.4606], ["Si", "2b", "1/3", "2/3", 0.8696], ["Se", "2b", "1/3", "2/3", 0.2381], ["Se", "6c", 0.0916, 0.266, 0.9745], ["Se", "6c", 0.1125, 0.5884, 0.7249]], "relaxed_in": "r²SCAN", "starting_structure": "a measured one from the Crystallography Open Database"}, "ground_state": {"method": "r²SCAN", "program": "our DFT code", "energy_above_hull_meV_per_atom": 0, "magnetic_order": "none"}, "notes_on_the_results": {"notes": ["As the Fermi level rises through the gap, the defect's charge goes from +1 to 0. (+1/0) lies 1.69 eV above the valence-band top and 0.67 eV below the conduction-band bottom. No negative state was found to be stable in the gap (though the crossing (0/−1) lies only 0.19 eV inside the conduction band).", "Counting from the valence-band top, the study from r²SCAN's energies, in the same gap, has (+1/0) at 1.71 eV.", "At a charge of +1, it has 8 Se at 2.75 to 3.32 Å and 1 Ag at 3.25 Å, where La had 8 Se at 3.05 to 3.27 Å and 1 Ag at 3.44 Å. At a charge of 0, with one unpaired electron and 91% of the atoms' spin on one Zr, it has 8 Se at 2.91 to 3.25 Å and 1 Ag at 3.34 Å, where La had 8 Se at 3.05 to 3.27 Å and 1 Ag at 3.44 Å.", "The remaining notes are on the crystal's structure and ground state.", "Its volume ends 8% larger than in the measured structure from which it began, which is beyond the usual error."], "on_the_method": {"known_error": "Twenty donors' levels were 0.13 eV from measured ones on average, but the eight deeper than 0.1 eV were 0.3 off and the worst 1.2."}}, "run_times": {"this_property": ["Our DFT code, r²SCAN single point (24 atoms, 36 k-points): 45 s on 4 vCPUs (Intel Xeon).", "Our DFT code, HSE06 single point with band energies (24 atoms, 36 k-points, bands at 2 k-points): 6.8 min on 32 vCPUs (Intel Xeon).", "Our DFT code, r²SCAN single point with band energies (24 atoms, 45 k-points, bands at 4 k-points): 52 s on 4 vCPUs (Intel Xeon).", "Our DFT code, r²SCAN DFPT Γ-point phonons, permittivity and Born charges with their ground state (24 atoms, 45 k-points, further k-points of its own for the field's response): 3.1 min on 16 vCPUs (AMD EPYC).", "pydefect, finite-size charge corrections, 19 runs: 1 to 4 s each on 4 vCPUs (AMD EPYC), summing to 46 s.", "Its runs, timed or not, include those on the perfect crystal, and the semilocal search for the defect's structures."]}}